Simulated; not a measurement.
{"film": "amorphous In–Ga–Zn oxide (In:Ga:Zn = 3:1:2)", "defect": "one added H", "method": "Plane-wave PAW DFT in VASP 6.6.1, with the potentials In_d, Ga_d_GW, Zn, O and H, at 450 eV, in a periodic amorphous cell of about 72 metal atoms, made self-consistent at the one k-point (¼, ¼, ¼). Each run begins with a rough one in PBEsol, which in a charged cell gives a BRMIX warning, as it starts from neutral atoms. Every run is a single point at a structure that r²SCAN relaxed in our DFT code, in a cell that a learned potential had quenched. A defect's structure is a minimum from a search about one site. It needn't be the lowest there, nor its charge the stable one. The cell has one defect for about 100 O, and a uniform background cancels any charge. Its O are matched to the perfect film's by the least movement, which also names any vacant site, and a distance from the defect is from the nearest of that site and its H. r²SCAN and LAK are meta-GGAs, and HSE06 is a screened hybrid. A quadrupole coupling, as NMR sees it, is C_Q = eQV_zz/h, where V_zz is the largest principal value in size of the electric field gradient at the nucleus, with the atoms at rest and no spin. η is that tensor's asymmetry, from 0 to 1, and near 1 the sign of C_Q means little. Q is 2.85783 for ²H, −25.58 for ¹⁷O, 772 for ¹¹⁵In, 107 for ⁷¹Ga and 122 for ⁶⁷Zn, in mb (Pyykkö, Mol. Phys. 116, 1328, 2018), the last good to 8%. The cores are frozen, so their polarisation is left out. The atoms described are any H, any hydroxyl's O, the nearest metal to any H on metal and, where electrons are trapped, the nearby metal or pair of metals whose spheres gain most s electrons in r²SCAN. Beside an H, those must also match the metals that hold the electrons in our DFT code. If that leaves no O or no metal, the most changed one is added, which is that within 4 Å whose 1s level the defect moves most, up or down. In, Ga and Zn count as bonded to O within 2.65, 2.35 and 2.5 Å, and to H within 2.45, 2.2 and 2.25, and H to O within 1.3.", "film's_making": "The film is modelled by 7 cubic, periodic and stoichiometric cells of 168 atoms, with no surface and no hydrogen of their own. A learned potential cooled each from a melt, at 10 K/ps from 1,900 to 700 K, at no pressure. 1 more of this film's cells was dropped for beginning to crystallise. r²SCAN relaxed the cells to zero pressure, though a cube keeps a shear stress of about 1 GPa, and aged them: it put a vacancy (neutral, and +2) or a proton at each O, or a hydride beside each metal atom, relaxed, undid that and relaxed again, and kept any form that was over 0.04 eV lower with no O–O or metal–metal bond. A wider search can still find lower ones. A sputtered or ALD film isn't made so, and its structure may differ.", "known_errors": "Against PySCF's r²SCAN with all electrons in 11 small molecules, the gradients at In, Ga and Zn were on average 10 to 12% too small with the usual potentials, and 2 to 4% with semicore ones, which free the next s and p shells. With either they were about 4% too small at O, and 3% too large at H. In four cells of amorphous InGaZnO₄, semicore potentials raised In's by 10%, Ga's by 9% and Zn's by 4%. No value here is corrected for that. In five defects' cells with the usual potentials, a cutoff of 600 eV or four k-points moved an element's in r²SCAN by under 1% on average. No larger cell was tried, and no second code has repeated a film.", "lab_check": "Against seven measured couplings of Zn, Ga and O in crystalline oxides and hydroxides, r²SCAN's median miss was 20%, which misses our bar of 15%, LAK's 20% and HSE06's 18%. r²SCAN's were 20 to 26% too small at three Ga, 43% at the one Zn, and up to 17% too large at three O. With semicore potentials, which we tried afterwards, its median miss was 18%. We found none at In or H, or in a film.", "series": "Quadrupole couplings: added H atoms in amorphous In–Ga–Zn oxide (In:Ga:Zn = 3:1:2)", "cell": {"name": "cell 4, site 155", "atoms_with_no_defect": "In36 Ga12 Zn24 O96", "side_Å": 12.93, "film's_density_g/cm³": 6.19}, "charge": "−1", "hydrogen_is": "a hydroxyl", "atoms_within_4_Å_of_the_defect_or_described_below,_by_their_numbers_in_this_cell,_xyz_in_Å": "H 168: 0.00 0.00 0.00; O 145: -0.29 -0.76 0.55; O 160: 0.39 1.78 -0.86; O 155: -0.30 -1.03 -2.29; In 26: -1.93 0.06 1.72; In 1: -1.19 -2.24 -0.78; In 25: 1.09 0.79 -2.64; In 22: -1.57 2.17 -1.38; In 17: 2.93 -0.52 0.71; O 117: -2.52 1.67 0.53; O 122: 2.27 0.86 1.94; O 124: 2.88 0.19 -1.40; O 152: -0.49 0.78 3.09; O 107: -3.05 -1.15 -0.10; In 0: 0.67 2.38 2.16; Zn 54: 0.23 -0.97 3.53; O 106: -2.78 0.79 -2.40; O 80: -0.20 -3.92 0.02; O 112: -0.01 -2.70 2.85; O 143: -0.63 1.91 -3.41; In 11: 1.10 3.92 -0.15", "about_this_form": ["This form is a minimum in r²SCAN, but not in HSE06. Relaxing it in HSE06 in our DFT code led to another structure, with a move of 0.7 Å and a formation energy about 0.1 eV lower. All values here, HSE06's included, are at r²SCAN's structure.", "In r²SCAN this form's highest filled level lies over the conduction edge or within 0.3 eV of it, so in a larger cell the band may take its electrons.", "Its H is bonded as at charge +1, and metals nearby trap the two further electrons. Except in Ga-rich films with no In, such forms nearly always lie over their site's form at +1 in HSE06, even with the Fermi level at the conduction edge.", "The film doesn't go back once this defect is undone, so its changes include a lasting rearrangement."], "nuclei": [{"nucleus": "²H of atom 168", "is": "a hydroxyl's H", "neighbours_(and_how_many_O_each_metal_has)": "nearest O at 0.981 and 2.01 Å; its O has In at 2.17 Å (6 O), In at 2.19 Å (5 O)", "C_Q_MHz": {"r²SCAN": 0.25, "LAK": 0.249, "HSE06": 0.251}, "η": {"r²SCAN": 0.03, "LAK": 0.03, "HSE06": 0.03}}, {"nucleus": "¹⁷O of atom 145", "is": "a hydroxyl's O", "neighbours_(and_how_many_O_each_metal_has)": "In at 2.17 Å (6 O), In at 2.19 Å (5 O); H at 0.981 Å", "from_the_defect_Å": 0.98, "in_the_perfect_film": "In at 2.11 Å (5 O), In at 2.13 Å (5 O), In at 2.15 Å (4 O)", "moved_from_there_Å": 0.31, "in_the_perfect_film_in_r²SCAN": {"C_Q_MHz": 5.21, "η": 0.46}, "C_Q_MHz": {"r²SCAN": -5.7, "LAK": -5.95, "HSE06": -5.68}, "η": {"r²SCAN": 0.57, "LAK": 0.49, "HSE06": 0.6}}, {"nucleus": "¹¹⁵In of atom 0", "is": "a metal with a share of the trapped electrons", "neighbours": "O at 2.10, 2.19, 2.22 and 2.34 Å; nearest metal In at 2.81 Å", "from_the_defect_Å": 3.29, "in_the_perfect_film": "O at 2.02, 2.08, 2.14, 2.19 and 2.25 Å; nearest metal Zn at 3.03 Å", "moved_from_there_Å": 0.33, "s_electrons_gained_in_r²SCAN": 0.11, "in_the_perfect_film_in_r²SCAN": {"C_Q_MHz": -209, "η": 0.34}, "C_Q_MHz": {"r²SCAN": -227, "LAK": -242, "HSE06": -252}, "η": {"r²SCAN": 0.22, "LAK": 0.21, "HSE06": 0.2}}, {"nucleus": "¹¹⁵In of atom 11", "is": "a metal with a share of the trapped electrons", "neighbours": "O at 2.16, 2.20, 2.30 and 2.37 Å; nearest metal In at 2.81 Å", "from_the_defect_Å": 4.07, "in_the_perfect_film": "O at 2.04, 2.05, 2.13, 2.26 and 2.26 Å; nearest metal Zn at 2.77 Å", "moved_from_there_Å": 0.44, "s_electrons_gained_in_r²SCAN": 0.1, "in_the_perfect_film_in_r²SCAN": {"C_Q_MHz": 227, "η": 0.95}, "C_Q_MHz": {"r²SCAN": 259, "LAK": 264, "HSE06": 279}, "η": {"r²SCAN": 0.79, "LAK": 0.85, "HSE06": 0.83}}], "other_atoms_within_4_Å": {"columns": "the atom (and its neighbours), its distance from the defect in Å, C_Q in MHz in the perfect film in r²SCAN, the same here in r²SCAN, LAK and HSE06, and η here in r²SCAN", "rows": ["O 160 (In3) 2.01 5.79 2.76 2.55 2.83 0.61", "O 155 (In3Zn) 2.53 1.35 -1.51 -1.35 -1.71 0.51", "In 26 (6 O, was 5 O) 2.59 96 164 165 176 0.65", "In 1 (5 O) 2.65 -295 197 195 206 0.40", "In 25 (6 O, was 5 O) 2.96 -106 116 116 125 0.22", "In 22 (5 O) 3.01 -192 177 175 188 0.72", "In 17 (4 O) 3.06 -358 -470 -464 -504 0.35", "O 117 (In2Ga) 3.07 6.13 5.93 5.59 6.13 0.17", "O 122 (In3) 3.11 -5.13 -5.77 -5.40 -6.12 0.87", "O 124 (In3Zn) 3.20 1.17 2.37 2.21 2.55 0.40", "O 152 (In3Zn) 3.23 3.31 3.21 3.08 3.27 0.78", "O 107 (In3Ga) 3.26 3.57 3.35 3.21 3.48 0.36", "Zn 54 (4 O) 3.67 21.6 32.1 32.6 32.7 0.50", "O 106 (In2Ga) 3.76 5.01 3.40 3.05 3.67 0.11", "O 80 (In2Ga) 3.92 5.51 5.78 5.31 6.07 0.46", "O 112 (InGaZn) 3.92 5.88 5.90 5.53 6.14 0.44", "O 143 (In3Ga, was In2Zn) 3.95 4.85 -3.00 -2.86 -3.07 0.87"]}, "run_times": ["r²SCAN ground state, with core levels and field gradients, in VASP, 2 runs (168 to 169 atoms): 906 to 1,009 s each on 16 vCPUs (AMD EPYC, Intel Xeon).", "LAK ground state, with core levels and field gradients, in VASP (169 atoms): 826 s on 16 vCPUs (Intel Xeon).", "HSE06 ground state, with core levels and field gradients, in VASP (169 atoms): 3,585 s on 16 vCPUs (AMD EPYC)."]}